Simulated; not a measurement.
{"formula": "AgUNbO6", "space_group": "P-31c", "property": "orbital make-up of the electronic states", "method": {"name": "r²SCAN, with Löwdin's projections of the states", "program": "our DFT code", "known_error": "In our tests on 61 crystals, our DFT code and VASP agreed within 0.05 eV on a centre and 1 point on a share nine times in ten, but another choice of orbitals often changes a share by 10 to 60% of itself, and typically moves a centre by 0.1 eV, or by 0.3 for an early metal's d and 0.7 for a metal's p."}, "notes": ["Our DFT code projects the states on free atoms' orbitals, made orthogonal by Löwdin's method, and our own script averages over energy, so counts and shares are approximate.", "A shell's centre is the mean energy of the middle 80% of its filled states, over all its element's atoms, and its marks are the means around their 10% and 90% points. Its count includes its share of the bonds, so a formally empty shell has one too.", "What a shell has below the lowest energy that is counted, as in the 2s bands of N, O and F, is left out, so its count can be short.", "Energies are from the valence-band top, and states are counted down to −12 eV. A shell may have gaps between its marks, so its centre is a mean and needn't be a level. Weight in a distant band can pull a mark far out, and the centre too.", "In reality the 5f states of U are much changed by spin–orbit coupling and by correlation, which are left out, so their figures are only a rough guide.", "The shares of the highest filled and the lowest empty state are means over any states that are degenerate with them. Those within 0.3 eV can differ, since a flatter band nearby can outweigh that state.", "The rest of the states lies in shells that aren't named, such as most elements' outer s, or in no orbital, as between the atoms. Most metals' empty p shells aren't projected on, so their neighbours' counts and shares take in part of that weight.", "The d shell of U is wide enough to take in part of the neighbours' states, so its weight in the filled states can be too high.", "The remaining notes are on the crystal's structure and ground state.", "Where empty 5f levels set the gap, that in r²SCAN can be far narrower than a hybrid functional's, and we haven't tested it against measurement.", "With spin–orbit coupling a gap in r²SCAN is usually too narrow, so it needn't be nearer the real one than the gap without."], "structure": {"cell": {"a": 5.545, "c": 9.662}, "sites": [["Ag", "2b", 0, 0, 0], ["U", "2c", "1/3", "2/3", 0.25], ["Nb", "2d", "2/3", "1/3", 0.25], ["O", "12i", 0.0118, 0.3803, 0.6408]], "relaxed_in": "r²SCAN", "starting_structure": "a calculated one from the Alexandria database"}, "values": {"filled_shells": {"Ag 4d": {"electrons_per_atom": 9.9, "centre_eV": -1.18, "lower_mark_eV": -3.0, "upper_mark_eV": -0.3}, "U 6d": {"electrons_per_atom": 1.6, "centre_eV": -4.42, "lower_mark_eV": -5.4, "upper_mark_eV": -2.4}, "U 5f": {"electrons_per_atom": 2.5, "centre_eV": -2.72, "lower_mark_eV": -4.3, "upper_mark_eV": -1.0}, "Nb 4d": {"electrons_per_atom": 2.5, "centre_eV": -4.4, "lower_mark_eV": -5.4, "upper_mark_eV": -1.9}, "O 2p": {"electrons_per_atom": 4.6, "centre_eV": -3.24, "lower_mark_eV": -5.1, "upper_mark_eV": -1.5}}, "shares_within_0.3_eV_of_the_valence_band_top_percent": {"Ag 4d": 62, "O 2p": 27, "U 5f": 5, "Nb 4d": 2, "U 6d": 1, "the rest": 3}, "shares_within_0.3_eV_of_the_conduction_band_bottom_percent": {"U 5f": 95, "O 2p": 4, "the rest": 1}, "shares_of_the_highest_filled_state_percent": {"Ag 4d": 59, "O 2p": 33, "U 5f": 6, "the rest": 2}, "shares_of_the_lowest_empty_state_percent": {"U 5f": 97, "O 2p": 2, "the rest": 1}}, "ground_state": {"method": "r²SCAN", "program": "our DFT code", "energy_above_hull_meV_per_atom": 53, "magnetic_order": "none"}, "run_times": {"this_property": ["Our DFT code, r²SCAN single point with density of states (18 atoms, 75 k-points, 864-point k-mesh for the density of states): 18 s on 16 vCPUs (Intel Xeon)."]}}